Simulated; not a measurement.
{"formula": "SrCa5S6", "space_group": "C2/m", "property": "point defect", "of": {"defect": "Cl on S's site", "site": ["S", "8j", 0.2446, 0.3294, 0.746]}, "method": {"name": "HSE06 supercell at one k-point, with the atoms held where r²SCAN left them after a search in PBEsol, and corrected for its size", "program": "VASP 6.6.1, with our DFT code for the band gap and the permittivities, and pydefect 0.10.1 for the correction"}, "notes": ["Only the nearest neighbours are listed, so longer bonds may be left out.", "The remaining notes are on the crystal's structure and ground state.", "The gap in r²SCAN is typically 20 to 30% too narrow, by our tests."], "caution": "Some of these results are doubtful; see the notes after them.", "values": {"host_band_gap_eV": 3.42, "stable_charges": [1, 0], "further_charges_may_be_stable": true, "transition_levels": [{"charges": "+1/0", "above_valence_band_eV": 3.38, "below_conduction_band_eV": 0.05, "kind": "shallow donor"}]}, "structure": {"cell": {"a": 7.053, "b": 12.215, "c": 7.05, "beta": 109.49}, "sites": [["Sr", "2a", 0, 0, 0], ["Ca", "2d", 0, 0.5, 0.5], ["Ca", "4g", 0, 0.3331, 0], ["Ca", "4h", 0, 0.1664, 0.5], ["S", "4i", 0.2561, 0, 0.7447], ["S", "8j", 0.2446, 0.3294, 0.746]], "relaxed_in": "r²SCAN", "starting_structure": "a calculated one from the Alexandria database"}, "ground_state": {"method": "r²SCAN", "program": "our DFT code", "energy_above_hull_meV_per_atom": 10, "magnetic_order": "none"}, "notes_on_the_results": {"notes": ["Charges from +1 to −1 were calculated, in a supercell of 48 atoms whose images lie 10.8 Å apart. There, at one mean-value k-point, away from Γ, VASP relaxed eleven defect structures with PBEsol, and then, with r²SCAN, the best at each charge that the defect held. A relaxation stops, often at its first step in the second functional, once it is predicted to gain under 4 meV more in the first or 8 meV in the second, and that gain is counted. One that runs out of steps may have up to 50 meV left. The size correction (after Kumagai and Oba) uses a static permittivity of 11.0. Of two sites it is on the one that is lowest at a charge of +1, by 0.04 eV in PBEsol. Its other charges were started only there, and on another site its levels may differ.", "VASP then ran HSE06 on two of the defect's structures and on the perfect cell, with the atoms held. Those are the states that were stable in r²SCAN or might become so, and the hybrid hasn't tested any other charge. The valence-band top is the perfect cell's highest level, moved by r²SCAN's step from its k-point to the true top, and the gap of 3.4 eV is HSE06's by our DFT code.", "As the Fermi level rises through the gap, the defect's charge goes from +1 to 0. (+1/0) is shallow: no deeper state of its electron was found, and a hydrogen-like model with a calculated band mass of 0.43 free-electron masses binds it by roughly 0.048 eV. No negative state was found to be stable in the gap.", "Counting from the valence-band top, the study from r²SCAN's energies, in the same gap, has (+1/0) shallow, about 0.048 eV from the conduction-band bottom by a hydrogen-like model.", "At a charge of +1, it has 5 Ca at 2.93 to 3.02 Å and 1 Sr at 3.02 Å, where S had 5 Ca at 2.82 to 2.89 Å and 1 Sr at 2.94 Å.", "In HSE06 some of the charge is in a band at a charge of 0, so that state is left out.", "At a charge of −1 the extra electrons spread widely from each of the search's usual starting structures that settled in PBEsol, whose conduction band lies too low. So four distorted starting structures were relaxed again at a k-point where that band lies 0.42 eV higher. None gave a settled structure with those electrons localised in the gap. A DX centre isn't ruled out.", "These further numbers aren't settled. A state at a charge of 0 isn't counted, since some of the charge is in a band. If it is counted, then by HSE06's own states, at +1 and 0, (+1/0) lies 0.16 eV inside the conduction band. The energy of so spread an electron depends on the cell. At its one k-point, the perfect crystal's lowest empty level lies 0.45 eV above the conduction-band bottom, and the electron gains up to 0.11 eV by exchange with itself.", "A shallow level's depth isn't the hybrid's own, since the model takes its mass and permittivity from the study in r²SCAN. HSE06 often makes so wide a gap too narrow, by a few tenths of an eV or, in the widest, by over 2 eV, so levels may lie further from one edge or both than is given, and one just inside the true gap may be missed."], "on_the_method": {"known_error": "Twenty donors' levels were 0.13 eV from measured ones on average, but the eight deeper than 0.1 eV were 0.3 off and the worst 1.2."}}, "run_times": {"this_property": ["Our DFT code, r²SCAN single point (12 atoms, 36 k-points): 7 s on 4 vCPUs (AMD EPYC).", "Our DFT code, HSE06 single point with band energies (12 atoms, 36 k-points, bands at 1 k-point): 30 s on 16 vCPUs (AMD EPYC).", "Our DFT code, r²SCAN single point with band energies (12 atoms, 4×4×4 k-mesh, bands at 4 k-points): 8 s on 4 vCPUs (AMD EPYC).", "Our DFT code, r²SCAN DFPT Γ-point phonons, permittivity and Born charges with their ground state (12 atoms, 36 k-points, further k-points of its own for the field's response): 26 s on 16 vCPUs (AMD EPYC).", "pydefect, finite-size charge corrections, 11 runs: 2 to 5 s each on 4 vCPUs, summing to 38 s.", "Its runs, timed or not, include those on the perfect crystal, and the semilocal search for the defect's structures."]}}